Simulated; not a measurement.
{"formula": "C11H14Ag2I3NS2", "space_group": "P-1", "property": "band gap", "method": {"name": "HSE06, without phonons or spin–orbit coupling, but for the values that name the coupling", "program": "dft", "known_error": "In our tests on 80 compounds of Cu or Ag, HSE06 missed the measured gap by 0.35 eV on average, and was usually too narrow."}, "notes": ["The change that spin–orbit coupling makes to the gap is from HSE06 made self-consistent with it.", "HSE06's band edges weren't searched for again with the coupling, so its gap with that may really be narrower.", "Coordinates of k are in the reciprocal axes of the conventional cell."], "caution": "The crystal's structure or ground state is in some doubt; see the notes after the results.", "values": {"band_gap_eV": 2.97, "gap_type": "indirect, but nearly direct", "valence_top_at": "zone-boundary point k = (0, 0.5, 0)", "conduction_bottom_at": "zone-boundary point k = (0.5, −0.5, 0)", "least_direct_gap_eV": 2.99, "least_direct_gap_at": "zone-boundary point k = (0, 0.5, 0)", "band_gap_with_spin_orbit_eV": 2.77, "least_direct_gap_with_spin_orbit_eV": 2.8}, "structure": {"cell": {"a": 8.026, "b": 9.475, "c": 12.316, "alpha": 104.21, "beta": 99.93, "gamma": 91.82}, "sites": [["Ag", "2i", 0.0912, 0.4582, 0.0978], ["Ag", "2i", 0.2743, 0.5251, 0.918], ["C", "2i", 0.143, 0.1765, 0.477], ["C", "2i", 0.1564, 0.0562, 0.3876], ["C", "2i", 0.2095, 0.1793, 0.5894], ["C", "2i", 0.2381, 0.9357, 0.4075], ["C", "2i", 0.2534, 0.5877, 0.4557], ["C", "2i", 0.267, 0.0324, 0.0836], ["C", "2i", 0.2906, 0.0583, 0.6098], ["C", "2i", 0.3059, 0.9386, 0.52], ["C", "2i", 0.4091, 0.1525, 0.1136], ["C", "2i", 0.413, 0.6896, 0.4813], ["C", "2i", 0.4438, 0.8624, 0.6719], ["N", "2i", 0.3933, 0.8305, 0.5584], ["H", "2i", 0.0789, 0.2688, 0.4576], ["H", "2i", 0.101, 0.0566, 0.301], ["H", "2i", 0.1447, 0.6354, 0.416], ["H", "2i", 0.1489, 0.077, 0.1032], ["H", "2i", 0.1982, 0.2716, 0.6591], ["H", "2i", 0.246, 0.8424, 0.3375], ["H", "2i", 0.2252, 0.5638, 0.5333], ["H", "2i", 0.2449, 0.9815, -0.008], ["H", "2i", 0.269, 0.4859, 0.395], ["H", "2i", 0.2951, 0.9465, 0.1275], ["H", "2i", 0.3764, 0.2377, 0.0694], ["H", "2i", 0.4431, 0.7119, 0.4038], ["H", "2i", 0.4762, 0.3554, 0.4788], ["H", "2i", 0.4691, 0.8843, 0.906], ["S", "2i", 0.3851, 0.0289, 0.7397], ["S", "2i", 0.4491, 0.2558, 0.2625], ["I", "2i", 0.0661, 0.2502, 0.8775], ["I", "2i", 0.0922, 0.6867, 0.781], ["I", "2i", 0.4262, 0.5934, 0.1589]], "relaxed_in": "r²SCAN+rVV10", "starting_structure": "a measured one from the Crystallography Open Database"}, "ground_state": {"method": "r²SCAN+rVV10", "program": "dft", "energy_above_hull_meV_per_atom": 116, "band_gap_eV": 2.27, "band_gap_with_spin_orbit_eV": 2.11, "magnetic_order": "none"}, "notes_on_the_results": {"notes": ["The remaining notes are on the crystal's structure and ground state.", "The ground state's band edges weren't searched for again with spin–orbit coupling, so its gap with that may be too wide."]}, "run_times": {"this_property": ["HSE06 single point with band energies, 2 runs (66 atoms): 32 s (6 k-points, bands at 2 k-points) and 46 s (8 k-points, bands at 6 k-points) on 32 vCPUs (AMD EPYC).", "HSE06+SOC single point with band energies (66 atoms, 6 k-points, bands at 2 k-points): 3.1 min on 32 vCPUs (AMD EPYC).", "Together these used 2.4 vCPU-hours."]}}